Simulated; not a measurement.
{"property": "XPS core-level shifts at a defect", "host": "β-Si₃N₄", "formula": "Si3N4", "space_group": "P6_3/m", "defect": "Mg on a site of Si next to Mg on a site of Si", "symbol": "Mg_Si–Mg_Si(-2)", "charge": -2, "series": ["Core-level shifts of Mg in β-Si₃N₄", "Core-level shifts of the host's atoms around a guest on a site of Si next to Mg on a site of Si in β-Si₃N₄"], "method": "Every value is calculated by DFT, and not measured, in the plane-wave PAW program VASP 6.6.1. The cell has 168 sites, on a lattice from r²SCAN in our DFT code, with one mean-value k-point, a cutoff of 410 eV and the PAW files Mg_GW, N and Si_GW. The start is the lowest state of this charge in an earlier search of many sites, shapes and spins, in r²SCAN and HSE06. Its relaxation is in the meta-GGA r²SCAN, as a closed shell. That state's bonds, charges and core levels are used to choose at most three atoms, within 5.5 Å of the defect. On that structure, r²SCAN, the screened hybrid HSE06 and the GGA PBEsol give each one's binding energy as the difference of two total energies (ΔSCF), without and with a whole core hole. Its electron leaves the cell, the valence electrons relax, and the atoms and the other core electrons are held. The hole has no spin, and there is no spin–orbit coupling. Such an energy holds a constant of the PAW file, so only its shift is given, from a reference in the same supercell. Our own code aligns each cell with the perfect one by its far atoms' core levels, and takes out the potential of a charged defect's images, as Kumagai and Oba's point charges (Phys. Rev. B 89, 195205) in the crystal's calculated static permittivity. Bader charges are from critic2, with the smooth valence density summed in the whole density's basins, so they can differ from all-electron ones. The warm-ups start from neutral atoms' density, which in a charged cell draws a harmless warning from VASP's mixer (BRMIX).", "definitions": "A positive shift is to a higher binding energy. It's that between two peaks of one sample, with one Fermi level, in the limit of few defects. A defect that moves the Fermi level also moves all the peaks together, which isn't counted. A charged defect's own potential is counted, with no screening by free carriers or by a nearby defect of the other sign. The initial-state part is from the Kohn–Sham core level in the ground state, and the screening part is the rest, which is negative where the electrons screen the hole better than at the reference. The final state is the one that an SCF with a closed shell reached, and there are no satellites, widths or intensities. Few atoms lie beside a dilute defect, so a shift doesn't show that its peak could be seen. A small v is a vacancy.", "lab_check": "This method missed its lab check, whose mark was a mean miss of 25%. On 36 shifts of a host's atom with one or two known bonds changed, r²SCAN's mean miss was 0.63 eV, or 56% of the measured shifts' mean size (59% in HSE06 and 52% in PBEsol). Of the 34 that were measured at 0.3 eV or more, it gave 33 the right sign and 1 almost no shift, but it gave the smaller shift of Si–H in silicon the wrong sign. All are lines of O, C, Si, Ge or As, so no metal's line was checked, and none was measured at a lone defect in a bulk crystal. They are of the same bond at a surface, at an interface or in a film, where its strain, screening and charge differ. Our shift was too large in 13 of the 14 where our defect was charged (mostly O–H), and too small in 15 of the 22 where it was neutral. On 6 shifts between two forms of a guest, mostly in heavily doped or implanted samples, r²SCAN's mean miss was 2.55 eV (89%), with every sign right. Most of that miss is from two shifts in SiO₂ between forms of opposite charge, which it made about 2.5 times too large.", "known_error": "In our tests in r²SCAN, a cell about twice as large moved 35 shifts at 16 charged defects by a mean 0.02 eV (1.5% of their mean size) and at most 0.08, and 12 shifts at 6 neutral ones by a mean 0.04 eV (6%) and at most 0.15, at a deep defect in silicon. A cutoff of 600 eV with harder PAW files for the light elements moved 20 shifts by a mean 0.01 eV (0.7%). Like atoms' core levels in the perfect cells differ by up to 0.04 eV, and mostly by under 0.01, so a shift of under 0.1 eV means little. Searching 61 defects again, with three times the random moves, found a lower state at 7 of their 183 stable charges (4%).", "notes": ["In our test on one pair of gas molecules, the frozen core of this PAW file for Mg made the Mg 2p shift 13% larger than all-electron ΔSCF's in PySCF."], "lines": [{"line": "Mg 2p", "atom": "Mg1", "which": "the defect's own Mg", "neighbours_in_r²SCAN": "4 N at 1.92 to 2.04 Å", "Bader_charge_in_r²SCAN_e": 1.61, "against": "the line of Mg_Si(-2) in the same crystal", "shift_eV": {"r²SCAN": 0.55, "HSE06": 0.57, "PBEsol": 0.51}, "agreement_between_methods": "The three methods agree on the sign. They span 0.06 eV, or 11% of their mean size.", "parts_in_r²SCAN_eV": {"initial_state": 0.56, "screening": -0.01}, "alignment_and_images_included_in_r²SCAN_eV": -0.01, "reference_sites_in_r²SCAN": [{"neighbours": "4 N at 1.94 to 1.95 Å", "Bader_charge_e": 1.61}], "shift_in_r²SCAN_in_a_cell_of_336_sites_eV": 0.59}, {"line": "N 1s", "atom": "N9", "which": "the N whose bonds the defect changes most, or one of several such, which is on or near a site of its own, 2.0 Å from the nearest part of the defect", "neighbours_in_r²SCAN": "1 N at 1.58 Å, 1 Si at 1.76 Å and 2 Mg at 2.03 to 2.04 Å", "Bader_charge_in_r²SCAN_e": -1.47, "against": "the line of N on the same kind of site in the perfect crystal", "shift_eV": {"r²SCAN": -0.29, "HSE06": -0.22, "PBEsol": -0.29}, "shift_from_the_mean_line_of_all_its_sites_eV": {"r²SCAN": -0.6, "HSE06": -0.53, "PBEsol": -0.58}, "agreement_between_methods": "The three methods agree on the sign. They span 0.07 eV, or 26% of their mean size.", "parts_in_r²SCAN_eV": {"initial_state": -0.08, "screening": -0.21}, "alignment_and_images_included_in_r²SCAN_eV": -0.89, "reference_sites_in_r²SCAN": [{"share": 0.75, "neighbours": "3 Si at 1.73 to 1.74 Å", "Bader_charge_e": -2.31, "shift_from_the_mean_eV": 0.1}, {"is_this_atom's": true, "share": 0.25, "neighbours": "3 Si at 1.73 Å", "Bader_charge_e": -2.31, "shift_from_the_mean_eV": -0.3}], "shift_in_r²SCAN_in_a_cell_of_336_sites_eV": -0.32}, {"line": "N 1s", "atom": "N4", "which": "of the N at and around the defect, the one with the largest initial-state shift, which is on or near a site of its own, 1.9 Å from the nearest part of the defect", "neighbours_in_r²SCAN": "2 Si at 1.62 to 1.65 Å and 1 Mg at 1.93 Å", "Bader_charge_in_r²SCAN_e": -2.28, "against": "the line of N on the same kind of site in the perfect crystal", "shift_eV": {"r²SCAN": -2.56, "HSE06": -2.58, "PBEsol": -2.46}, "shift_from_the_mean_line_of_all_its_sites_eV": {"r²SCAN": -2.46, "HSE06": -2.48, "PBEsol": -2.37}, "agreement_between_methods": "The three methods agree on the sign. They span 0.12 eV, or 5% of their mean size.", "parts_in_r²SCAN_eV": {"initial_state": -2.62, "screening": 0.06}, "alignment_and_images_included_in_r²SCAN_eV": -0.87, "reference_sites_in_r²SCAN": [{"is_this_atom's": true, "share": 0.75, "neighbours": "3 Si at 1.73 to 1.74 Å", "Bader_charge_e": -2.31, "shift_from_the_mean_eV": 0.1}, {"share": 0.25, "neighbours": "3 Si at 1.73 Å", "Bader_charge_e": -2.31, "shift_from_the_mean_eV": -0.3}], "shift_in_r²SCAN_in_a_cell_of_336_sites_eV": -2.59}], "structure_in_r²SCAN": {"shape": "One Mg lies on a 4-fold site of Si, with 4 N at 1.92 to 2.04 Å. One Mg lies on a 4-fold site of Si, with 4 N at 1.93 to 2.03 Å. Those two atoms are 3.03 Å apart. Of the host's other atoms, these have drawn together: N–N from 2.91 to 1.58 Å.", "largest_force_eV_per_Å": 0.02, "triplet_above_the_closed_shell_at_this_structure_and_k_point_eV": 3.34, "nearest_and_most_shifted_atoms": {"columns": "atom, x, y and z (Å from the defect's middle), Bader charge (e), and initial-state shift (eV; Mg 2p, N 1s and Si 2p) from its own site in the perfect crystal, or for one of the defect's own atoms from its reference", "rows": ["Mg1 -0.534 1.416 0.009 +1.61 +0.56", "Mg2 0.535 -1.416 -0.009 +1.62 +0.56", "N3 -0.621 2.467 1.614 -2.28 -2.57", "N4 -0.303 -2.052 1.607 -2.28 -2.62", "N5 -0.496 2.399 -1.649 -2.29 -2.42", "N6 -0.309 -1.971 -1.656 -2.29 -2.60", "N7 -2.016 0.164 -0.023 -2.30 -2.40", "N8 2.343 -2.183 -0.018 -2.28 -2.44", "N9 1.016 0.372 0.830 -1.47 -0.08", "Si10 -0.617 1.410 2.846 +3.04 -0.90", "Si11 0.621 -1.541 2.837 +3.05 -0.93", "Si12 0.594 -1.467 -2.934 +3.08 -1.40", "Si13 -0.572 1.353 -2.926 +3.08 -1.36", "N14 0.916 0.309 2.409 -1.65 +2.22", "Si15 -0.735 4.035 -1.504 +3.08 -1.27", "Si16 -1.630 -2.959 -1.508 +3.09 -1.44"]}, "references": {"Mg_Si(-2)": "One Mg lies on a 4-fold site of Si, with 4 N at 1.94 to 1.95 Å."}, "primitive_cell_Å": ["0.0000 0.0000 -2.9061", "3.8027 -6.5865 0.0000", "-7.6055 0.0000 0.0000"], "supercell_matrix": [[0, 2, 1], [0, 1, -1], [-4, -1, 0]], "nearest_image_Å": 13.2}, "run_times": ["r²SCAN relaxation in VASP, with core levels and a triplet's single point, 2 runs (168 atoms): 616 to 904 s each on 16 vCPUs (Intel Xeon).", "r²SCAN relaxation of the perfect cell in VASP, with core levels and Bader charges (168 atoms): 447 s on 16 vCPUs (AMD EPYC).", "r²SCAN single point in VASP, and its Bader charges in critic2, 3 runs (168 atoms): 236 to 265 s each on 16 vCPUs (AMD EPYC, Intel Xeon).", "r²SCAN single points without a core hole and with each, in VASP, from a semilocal warm-up, 3 runs (168 atoms): 740 to 2,305 s each on 16 vCPUs (AMD EPYC, Intel Xeon).", "HSE06 single point without a core hole, in VASP, from a semilocal warm-up, 3 runs (168 atoms): 684 to 938 s each on 16 vCPUs (AMD EPYC, Intel Xeon).", "HSE06 single point with a core hole, in VASP, from a semilocal warm-up, 6 runs (168 atoms): 687 to 1,141 s each on 16 vCPUs (AMD EPYC, Intel Xeon).", "PBEsol single points without a core hole and with each, in VASP, from a semilocal warm-up, 3 runs (168 atoms): 170 to 309 s each on 16 vCPUs (AMD EPYC, Intel Xeon).", "PBEsol single point without a core hole, in VASP, from a semilocal warm-up (168 atoms): 168 s on 16 vCPUs (AMD EPYC).", "r²SCAN relaxation in VASP, with core levels and a triplet's single point, 2 runs (336 atoms): 4,261 to 4,922 s each on 32 vCPUs (AMD EPYC).", "r²SCAN relaxation of the perfect cell in VASP, with core levels (336 atoms): 524 s on 32 vCPUs (AMD EPYC).", "r²SCAN single points without a core hole and with each, in VASP, from a semilocal warm-up, 3 runs (336 atoms): 1,318 to 3,147 s each on 32 vCPUs (AMD EPYC)."]}